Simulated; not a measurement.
{"formula": "C14H19N2O2", "space_group": "Cc", "property": "refractive index and optical absorption", "method": {"name": "r²SCAN+rVV10 by independent particles, moved to HSE06's gap, without excitons, local fields, phonons or spin–orbit coupling", "program": "dft", "known_error": "We have no test on magnets, and in our tests on 54 other crystals with direct gaps over 1.2 eV, it missed the refractive index measured below the gap by 3% on average."}, "notes": ["In a magnet one shift for all transitions is crude, and those within an ion's own shell, which colour many such crystals, are missing. Local fields, which are strong in a molecule or a molecular ion, would lower the index most along its bonds, and can halve the birefringence, though they hardly changed a carbonate's.", "The onsets rest on HSE06's gap, which is too narrow in such crystals, and leave out excitons, which lower a real edge and so take back much of that error, or reverse it. In our two tests, that gap lay 0.3 and 0.4 eV above the measured edge of absorption.", "Coordinates of k are in the reciprocal axes of the conventional cell.", "The remaining notes are on the crystal's structure and ground state.", "r²SCAN+rVV10 can choose the wrong magnetic order, or give one to a crystal that really has none."], "caution": "The crystal's structure or ground state is in some doubt; see the notes after the results.", "structure": {"cell": {"a": 13.946, "b": 8.459, "c": 10.971, "beta": 89.45}, "sites": [["C", "4a", 0, 0.0439, 0], ["C", "4a", 0.0069, 0.3261, 0.3606], ["C", "4a", 0.0486, 0.0552, 0.4008], ["C", "4a", 0.0799, 0.4205, 0.5583], ["C", "4a", 0.0962, 0.3391, 0.4357], ["C", "4a", 0.1019, 0.0501, 0.8095], ["C", "4a", 0.1801, 0.4145, 0.3663], ["C", "4a", 0.2791, 0.2653, 0.068], ["C", "4a", 0.339, 0.1852, 0.1637], ["C", "4a", 0.35, 0.2442, 0.7197], ["C", "4a", 0.3778, 0.0861, 0.7356], ["C", "4a", 0.4007, 0.3664, 0.7729], ["C", "4a", 0.4557, 0.0497, 0.8103], ["C", "4a", 0.4809, 0.3306, 0.8416], ["H", "4a", 0.0232, 0.3619, 0.6101], ["H", "4a", 0.0526, 0.1169, 0.0471], ["H", "4a", 0.0517, 0.1338, 0.7694], ["H", "4a", 0.0597, 0.4561, 0.0443], ["H", "4a", 0.1341, 0.0201, 0.2365], ["H", "4a", 0.1456, 0.417, 0.6116], ["H", "4a", 0.1588, 0.1149, 0.8556], ["H", "4a", 0.1674, 0.4589, 0.855], ["H", "4a", 0.1886, 0.3611, 0.2764], ["H", "4a", 0.2464, 0.3977, 0.4167], ["H", "4a", 0.2784, 0.3921, 0.0844], ["H", "4a", 0.2059, 0.2194, 0.0666], ["H", "4a", 0.2764, 0.0192, 0.6123], ["H", "4a", 0.289, 0.2686, 0.6618], ["H", "4a", 0.311, 0.2435, -0.0219], ["H", "4a", 0.3799, 0.4885, 0.7584], ["H", "4a", 0.4471, 0.3781, 0.4584], ["H", "4a", 0.4643, 0.4685, 0.0671], ["H", "4a", 0.4761, 0.0721, 0.3244], ["O", "4a", 0.1911, 0.1244, 0.513], ["O", "4a", 0.3958, 0.2584, 0.2275], ["N", "4a", 0.117, 0.1686, 0.4564], ["N", "4a", 0.3264, 0.0263, 0.1693]], "relaxed_in": "r²SCAN+rVV10", "starting_structure": "a measured one from the Crystallography Open Database"}, "values": {"refractive_index_at_long_wavelengths": 1.67, "electronic_permittivity": 2.79, "refractive_index_at_589_nm": 1.7, "refractive_index_at_589_nm_by_polarisation": {"at 38° from c": 1.52, "at 37° from a": 1.78, "along b": 1.8}, "birefringence_at_long_wavelengths": 0.251, "birefringence_at_589_nm": 0.284, "abbe_number": 28, "onset_of_direct_absorption_at_1_per_μm_eV": 3.93, "onset_above_band_gap_eV": 0.5, "onset_of_direct_absorption_at_10_per_μm_eV": 5.08, "direct_absorption_at_589_nm_per_μm": 0, "efficiency_of_an_ideal_solar_cell_0.5_μm_thick_by_direct_absorption_percent": 0.1}, "ground_state": {"method": "r²SCAN+rVV10", "program": "dft", "energy_above_hull_meV_per_atom": 173, "magnetic_order": "ferromagnetic", "kind_of_order_is_decided_in_this_method": false}, "notes_on_the_results": {"notes": ["Every transition is moved up by 0.98 eV, which makes the least direct gap 3.91 eV, as in HSE06. The band gap in HSE06 is 3.43 eV, and without a phonon or the flip of a spin nothing is absorbed between the two.", "The transition across r²SCAN+rVV10's least direct gap, at the zone-boundary point k = (1, 0, 0), is forbidden or nearly so: its Kane energy 2|p|²/m is under 0.01 eV. The first transition at that point whose mean Kane energy is 1 eV or more lies 1.27 eV higher.", "The polarisations' onsets lie close together: their spread, from where one reaches 1 per μm to where all do, is 0.07 eV.", "Up to 11 eV, the mean ε₂, smoothed by 0.1 eV, has 5 peaks, of which the lowest in energy and the most prominent are 5.0 at 5.2 eV, 2.7 at 6.3 eV, 1.4 at 7.5 eV and 1.0 at 8.6 eV.", "The remaining notes are on the crystal's structure and ground state.", "Its volume ends 8% smaller than in the measured structure from which it began. The calculation leaves out thermal and zero-point expansion.", "The magnetic order is undecided, since the lowest states are too close to rank with confidence.", "The gap depends on the order: in r²SCAN+rVV10 and on the same k-points, another state, with opposed spins and no net moment, has a gap that is 0.06 eV wider.", "Where a spin is spread over several atoms, as here, the gap in r²SCAN+rVV10 was typically about half of HSE06's in our tests."]}, "run_times": {"this_property": ["HSE06 single point with band energies (74 atoms, 16 k-points, bands at 4 k-points, spin-polarised): 63 s on 32 vCPUs (AMD EPYC).", "r²SCAN+rVV10 single point with independent-particle optics (74 atoms, 60 k-points, 30-point k-mesh for the optics, 264 bands, k·p interpolation between the k-points, spin-polarised): 1.8 min on 16 vCPUs (AMD EPYC).", "r²SCAN+rVV10 single point with independent-particle optics (74 atoms, 60 k-points, 1 k-point for the optics, 100 empty bands, spin-polarised): 1.8 min on 16 vCPUs (AMD EPYC).", "Together these used 91 vCPU-minutes."]}}